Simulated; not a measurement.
{"formula": "InCrSe2", "space_group": "R3m", "property": "magnetocrystalline anisotropy and orbital moments", "method": {"name": "r²SCAN with spin–orbit coupling, in the projected form, by second variation, summed by tetrahedra", "program": "dft", "known_error": "On 20 ferromagnetic metals in our tests, given their measured structures and orders, it had the measured easy direction for 16 and the anisotropy constant within a factor of two for 10, but another order can reverse its sign. r²SCAN has no unique form for spins that can tilt. On 60 random magnets with small cells, in the DFT code but with smearing, older PAW data and coarser k-meshes, the spin–orbit part in its multicollinear form, which we trust less, differed from the projected form's by a median of 21%, and had the other sign for 6. In the projected form, second variation came within 10% of self-consistent runs for 56 of the 58 of those that had both."}, "notes": ["These values belong to the calculated collinear order, which may well not be the real one, and another order would have others.", "The anisotropy field is 2K/M, the magnetic hardness is √(K/μ₀M²), and the bound on the energy product is for a coercivity as large as that field.", "The anisotropy is for 0 K, and includes the dipolar energy. We haven't tested the orbital moments against measurements.", "An element's sites are numbered as they come in the structure.", "The remaining notes are on the crystal's structure and ground state.", "Without a U, r²SCAN can turn an insulating sulfide or selenide with moments into a metal, as r²SCAN did GaV₄S₈ in our tests, though most such metals had no gap in HSE06 either.", "r²SCAN can give a metal moments that are too large, or that the real one lacks, and can choose the wrong order."], "structure": {"cell": {"a": 3.75, "c": 22.505}, "sites": [["In", "3a", 0, 0, 0], ["Cr", "3a", 0, 0, 0.1659], ["Se", "3a", 0, 0, 0.5596], ["Se", "3a", 0, 0, 0.7707]], "relaxed_in": "r²SCAN", "starting_structure": "a calculated one from the Alexandria database"}, "values": {"anisotropy_constant_MJ_per_m3": 0.23, "anisotropy_energy_meV_per_magnetic_atom": 0.13, "easy_axis": "c", "direction_is_clear_of_the_k_point_error": true, "anisotropy_field_T": 1.5, "magnetic_hardness_parameter": 1.39, "bound_on_the_energy_product_kJ_per_m3": 30, "spin_magnetisation_T": 0.39, "orbital_moments_μB": {"spins along c": {"In": 0.007, "Cr": 0.004, "Se1": 0.006, "Se2": 0.005}, "spins along a": {"In": 0.002, "Cr": -0.001, "Se1": 0.005, "Se2": 0.005}}}, "ground_state": {"method": "r²SCAN", "program": "dft", "energy_above_hull_meV_per_atom": 65, "magnetic_order": "ferromagnetic"}, "notes_on_the_results": {"notes": ["Spin–orbit coupling is added to the collinear state by second variation. In r²SCAN the spin moments within atomic spheres are Cr 2.99, Se1 −0.10, Se2 −0.10 μB.", "The easy axis is c. Spins at right angles to it, along a, cost 0.131 meV per magnetic atom more, so K = 0.230 MJ/m³, to within about 0.028 from the k-points and how they are summed.", "In meV per magnetic atom, the energy along a less that along c is made of +0.147 from spin–orbit coupling in second variation with smearing, +0.032 from removing the smearing and −0.047 from the dipolar fields between the atoms (without a sample's shape). Half the change in each element's spin–orbit energy is In +0.091, Cr −0.018, Se +0.065. That splits what two elements cause together equally between them, and would add up to the first part if second order were exact.", "Orbital moments are means over a site's atoms, projected on orthogonalised (Löwdin) atomic orbitals, in second variation, and positive where parallel to the atom's spin.", "The dipolar part is summed over the spin density of the run without spin–orbit coupling. It leaves out each atom's field on itself, taking an atom to be all the points that lie nearest to it. With touching spheres as the atoms, it would be −0.046 meV per magnetic atom, in place of −0.047.", "In its projected form, r²SCAN sees the spin density only along the direction that is being tested, so a tilt of the spins away from that direction has no exchange field.", "The finest k-mesh has 10,800 points. The directions' energies are summed on it by tetrahedra, which have no smearing but converge more slowly with the k-mesh. The density, the spin and orbital moments and the elements' shares have a Gaussian smearing of 0.1 eV. The PAW data and the cutoff, of 528 eV, are the defaults of the DFT code."]}, "run_times": {"this_property": ["r²SCAN single point (4 atoms, 400 k-points, spin-polarised): 31 s on 4 vCPUs (Intel Xeon).", "NumPy and SciPy, dipolar sum over the spin density: 3 s on 4 vCPUs (Intel Xeon).", "r²SCAN single point with force-theorem magnetic anisotropy, continued from the converged state, 2 runs (4 atoms, 400 k-points, spin-polarised): 2.8 min (3,200-point k-mesh for the non-self-consistent bands) and 6.2 min (10,800-point k-mesh for the non-self-consistent bands) on 4 vCPUs (Intel Xeon).", "Together these used 38 vCPU-minutes."]}}